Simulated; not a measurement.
{"formula": "Mn2P2O7", "space_group": "C2/m", "property": "relaxed structure and ground state", "method": {"name": "RPBE", "program": "dft", "in_general": "The crystal is relaxed with density functional theory in a plane-wave PAW code, using RPBE, a GGA functional, with spin. DFT starts from a learned potential's guess (PET-MAD or PET-OMat) where that lies near the starting structure, and from the starting structure too where the guess goes far. A few collinear magnetic orders are tried wherever a moment survives, and the relaxation keeps the starting symmetry unless such an order lowers it. All this is at 0 K, for perfectly ordered crystals, without zero-point energy, spin–orbit coupling, a Hubbard U or long-range dispersion forces."}, "structure": {"cell": {"a": 6.828, "b": 8.757, "c": 4.655, "beta": 103.85}, "sites": [["Mn", "4g", 0, 0.3095, 0], ["P", "4i", 0.2126, 0, 0.4077], ["O", "2c", 0, 0, 0.5], ["O", "4i", 0.3723, 0, 0.7064], ["O", "8j", 0.2202, 0.1465, 0.2259]], "relaxed_in": "RPBE", "starting_structure": "a calculated one from the Materials Project", "before_relaxation": {"space_group": "C2/m", "cell": {"a": 6.617, "b": 8.546, "c": 4.537, "beta": 102.53}, "sites": [["Mn", "4g", 0, 0.3089, 0], ["P", "4i", 0.2167, 0, 0.4089], ["O", "2c", 0, 0, 0.5], ["O", "4i", 0.3733, 0, 0.7079], ["O", "8j", 0.2259, 0.1477, 0.2252]]}}, "values": {"volume_Å3_per_atom": 12.28, "density_g_per_cm3": 3.49, "formation_energy_eV_per_atom": -1.851, "band_gap_eV": 2.8, "least_direct_gap_eV": 2.8, "magnetic_order": "antiferromagnetic", "net_spin_moment_μB_per_formula_unit": 0.0, "largest_atomic_spin_moment_μB": 4.2}, "notes_on_the_results": {"notes": ["Relaxed Mn₂P₂O₇: space group C2/m, 11 atoms in the primitive cell, 12.28 Å³ per atom, 3.49 g/cm³", "Neighbours: Mn has 6 O (2 at 2.16, 2 at 2.20 and 2 at 2.42 Å). P has 4 O (2 at 1.54, 1 at 1.55 and 1 at 1.61 Å). O1 has 2 P at 1.61 Å (180° apart). O2 has 1 P at 1.55 Å and 2 Mn at 2.20 Å. O3 has 1 P at 1.54 Å and 2 Mn at 2.16 and 2.42 Å. The shortest Mn–Mn distance is 3.34 Å.", "Formation energy: −1.851 eV per atom, from α-Mn (space group I-43m, taken as ferrimagnetic, unlike the real metal), black P (space group Cmce; measured enthalpies start from red P or else from white P, which lies higher) and O₂ molecules.", "Magnetism: antiferromagnetic, with no net moment. Spins are opposed in all of the Mn–Mn pairs at 3.34 Å and in all at 3.57 Å. The moments within atomic spheres, whose radii are about 0.4 of each atom's shortest bond and so grow with it, are Mn ±4.20 μB.", "This is the lowest state found from 12 collinear starts. On the structure relaxed from parallel spins, rougher runs with fewer k-points give the states these energies in meV per Mn, by the share of Mn–Mn pairs that are opposed: this order (all at 3.34 Å, all at 3.57 Å and all at 4.66 Å), −11.0; all at 3.34 Å, none at 3.57 Å and none at 4.66 Å, −9.4; all at 3.34 Å, all at 3.57 Å and none at 4.66 Å, −9.0; all at 3.34 Å, half at 3.57 Å and none at 4.66 Å, −7.1; parallel, 0. With the full k-points, and relaxed only where that promised a gain, this state lies 11.0 meV per Mn below parallel spins. This order promised next to none, so its structure is the one to which the parallel start relaxed. The list leaves out further states, from −6.9 up.", "Band gap (RPBE): 2.80 eV, direct. That is in the zone of the magnetic cell, which is twice as large as the crystal's primitive cell and folds its bands."]}, "run_times": {"this_calculation": ["RPBE single point, 15 runs (spin-polarised): from 5 s (11 atoms, 48 k-points, light settings) to 19 s (11 atoms, 288 k-points) on 4 vCPUs (Intel Xeon), summing to 2.5 min.", "RPBE single point (22 atoms, 144 k-points, spin-polarised): 7 s on 16 vCPUs (AMD EPYC).", "RPBE relaxation (11 atoms, 80 k-points, spin-polarised, 7 steps): 17 s on 4 vCPUs (Intel Xeon).", "RPBE single point with band energies, 2 runs (22 atoms, 144 k-points, spin-polarised): 13 s (bands at 5 k-points) and 22 s (bands at 74 k-points) on 16 vCPUs (Intel Xeon).", "Together these used 22 vCPU-minutes."]}}